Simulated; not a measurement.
{"formula": "Rb2Te3", "space_group": "Pnma", "property": "point defect", "of": {"defect": "Te vacancy", "site": ["Te", "4c", 0.2413, 0.25, 0.7822]}, "method": {"name": "r²SCAN+rVV10 supercell at one k-point, searched from several starting structures in PBEsol, corrected for its size, and set against HSE06's band edges", "program": "VASP 6.6.1, with our DFT code for the band edges and the permittivity, and pydefect 0.10.1 for the correction", "known_error": "Seven anion vacancies' levels were 0.6 eV from measured ones on average; formation energies were 0.5 eV off for Schottky and Frenkel pairs, nearly all in halides, and a like calculation of neutral oxygen vacancies was 0.8 eV off."}, "notes": ["Charges from +2 to −2 were calculated, in a supercell of 60 atoms whose images lie 10.6 Å apart. There, at one mean-value k-point, away from Γ, VASP relaxed 17 defect structures with PBEsol, and then, with r²SCAN+rVV10, the best at each charge that the defect held. A relaxation stops, often at its first step in the second functional, once it is predicted to gain under 4 meV more in the first or 8 meV in the second, and that gain is counted. One that runs out of steps may have up to 50 meV left. The size correction (after Kumagai and Oba) uses a static permittivity of 5.3 to 17.6 by axis. Of three sites it is on the one that is lowest at a charge of 0, by 0.08 and 0.27 eV in PBEsol. Its other charges were started only there, and on another site its levels may differ.", "The remaining notes are on the crystal's structure and ground state.", "Without spin–orbit coupling, a narrow gap in r²SCAN+rVV10 of a compound of Sb, Te, Hg or Tl can be too wide as well as too narrow."], "values": {"host_band_gap_eV": 1.39, "stable_charges": [0, -2], "further_charges_may_be_stable": true, "transition_levels": [{"charges": "0/-2", "above_valence_band_eV": 0.97, "below_conduction_band_eV": 0.41}], "formation_energy_with_fermi_level_at_valence_band_top_eV": {"0": 0.71, "-1": 1.77, "-2": 2.66}, "formation_energy_with_fermi_level_in_mid_gap_eV": 0.71, "growth_for_these_energies": {"favours_the_defect": "most", "chemical_potentials_from_elements_at_0_K_eV": {"Te": -0.23}, "in_equilibrium_with": ["solid Rb₂Te₂ from the Materials Project"]}, "opposite_growth": {"chemical_potentials_from_elements_at_0_K_eV": {"Te": -0.07}, "in_equilibrium_with": ["solid Rb₂Te₅ from the Materials Project"], "adds_to_formation_energy_eV": 0.17}, "capture_of_a_carrier": {"charge_before": -2, "captures": "hole", "zero_phonon_line_eV": 0.89, "relaxation_energy_eV": 0.29, "mean_phonon_energy_meV": 9, "huang_rhys_factor": 32.5, "classical_barrier_to_nonradiative_capture_eV": 0.31, "emission_peak_if_radiative_eV": 0.6, "emission_width_at_300_K_eV": 0.29}}, "structure": {"cell": {"a": 16.203, "b": 10.618, "c": 4.646}, "sites": [["Rb", "8d", 0.1234, 0.0314, 0.2188], ["Te", "4c", 0.0139, 0.25, 0.7024], ["Te", "4c", 0.2413, 0.25, 0.7822], ["Te", "4c", 0.376, 0.25, 0.1744]], "relaxed_in": "r²SCAN+rVV10", "starting_structure": "a measured one from the Crystallography Open Database"}, "ground_state": {"method": "r²SCAN+rVV10", "program": "our DFT code", "energy_above_hull_meV_per_atom": 0, "magnetic_order": "none"}, "notes_on_the_results": {"notes": ["Aligned by the mean electrostatic potential, HSE06's valence-band top lies 0.29 eV below r²SCAN+rVV10's, and its conduction-band bottom 0.18 eV above r²SCAN+rVV10's, whose gap is 0.92 eV with the supercell's settings. These values leave out spin–orbit coupling, which hardly changes the ground state's gap. Unless it is said below, a deep level stays put while those edges move, so its depth changes by that edge's shift.", "The level (0/−2) takes more than one electron at once, but there the charge −1 lies 0.09 eV higher, so near that a negative U isn't shown.", "At a charge of 0, its nearest Te (at first 2.84 Å away) moves about 0.2 Å inwards. At a charge of −2, one Te atom nearby moves 3.0 Å, into the empty site (so that the vacancy is then on that atom's site), and then has 1 Te at 3.02 Å and 4 Rb at 3.62 to 3.67 Å.", "At a charge of −2 the defect can capture a hole from the valence-band top, which frees 0.89 eV. The atoms then move, by 7.6 amu^½ Å in mass-weighted distance, and give 0.29 eV to phonons, so the emission peaks at 0.60 eV. Of that relaxation, 0.07 eV is the correction for the cell's size, mostly for the ions' polarisation beyond it. The motion and its forces are only those within the cell. By the forces that set off that motion, the phonons' mean energy is 9 meV, and so the Huang–Rhys factor is 33. That makes the band 0.12 eV wide at half its height in the cold, and 0.29 eV at 300 K. The two states' parabolas cross 0.31 eV up, which is the classical barrier to capture without light. Any error in HSE06's gap passes into these energies. This capture is at the level (−1/−2), 0.89 eV above the valence-band top and 0.50 eV below the conduction-band bottom. That isn't among the levels above, since the state at a charge of −1 misses being stable by 0.09 eV where it comes nearest. In that state, with one unpaired electron and 66% of the atoms' spin on three Te, one Te atom nearby moves 2.9 Å, into the empty site (so that the vacancy is then on that atom's site), and then has 1 Te at 3.09 Å and 4 Rb at 3.61 to 3.67 Å. Stiff modes rule the phonons' mean energy, so the Huang–Rhys factor is a lower bound. In our tests in GaN, this method's emission peaks were 0.15 to 0.9 eV too low.", "With the Fermi level less than 0.06 eV below the conduction-band bottom its energy is below zero, so it would form until it had pushed the Fermi level back.", "At a charge of −2 the vacancy has moved from the site that is named to a neighbouring one, which may be of another kind. Only the nearest neighbours are listed, so longer bonds may be left out."]}, "run_times": {"this_property": ["Our DFT code, r²SCAN single point, 2 runs (20 atoms): 14 s (16 k-points) and 23 s (48 k-points) on 4 vCPUs.", "Our DFT code, r²SCAN single point with band energies, 4 runs (20 atoms, 36 k-points): from 42 s (bands at 4 k-points) to 93 s (bands at 19 k-points) on 4 vCPUs, summing to 5.1 min.", "Our DFT code, HSE06 single point with band energies (20 atoms, 10 k-points, bands at 4 k-points): 2.5 min on 32 vCPUs (Intel Xeon).", "Our DFT code, r²SCAN single point with band energies (20 atoms, 30 k-points, bands at 4 k-points): 60 s on 4 vCPUs (Intel Xeon).", "Our DFT code, r²SCAN DFPT Γ-point phonons, permittivity and Born charges with their ground state (20 atoms, 36 k-points, 108-point k-mesh for the density and further k-points of its own for the field's response): 11 min on 16 vCPUs (Intel Xeon).", "pydefect, finite-size charge corrections, 15 runs: 2 to 4 s each on 4 vCPUs (AMD EPYC), summing to 47 s.", "Its runs, timed or not, include those on the perfect crystal, and any on an element, but not those behind its hull of competing phases."]}}